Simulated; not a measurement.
{"formula": "Ag2Cr2AsS6", "space_group": "C2/m", "property": "magnetocrystalline anisotropy and orbital moments", "method": {"name": "r²SCAN with spin–orbit coupling, in the projected form, by second variation", "program": "dft", "known_error": "On insulators with first-row d³ or high-spin d⁵ ions in our tests, it missed the measured anisotropy by up to 0.35 meV per magnetic atom. On eight of those in the DFT code, second variation missed by up to 0.13 meV, which was half of that crystal's measured value, and gave the wrong sign for one with a tiny anisotropy. r²SCAN has no unique form for spins that can tilt. On 60 random magnets with small cells, in the DFT code but with older PAW data and coarser k-meshes, the spin–orbit part in its multicollinear form, which we trust less, differed from the projected form's by a median of 21%, and had the other sign for 6. In the projected form, second variation came within 10% of self-consistent runs for 56 of the 58 of those that had both."}, "notes": ["The anisotropy is for 0 K, and includes the dipolar energy. We haven't tested the orbital moments against measurements.", "An element's sites are numbered as they come in the structure.", "The remaining notes are on the crystal's structure and ground state.", "r²SCAN can choose the wrong magnetic order, or give one to a crystal that really has none."], "caution": "Some of these results are doubtful; see the notes after them.", "values": {"anisotropy_constant_MJ_per_m3": 0.018, "anisotropy_energy_meV_per_magnetic_atom": 0.013, "easy_axis": "b", "hard_axis": "[0.16 0 1]", "direction_is_clear_of_the_known_error": false, "orbital_moments_μB": {"spins along b": {"Cr": -0.02}, "spins along [1 0 −0.08]": {"Cr": -0.017}}}, "structure": {"cell": {"a": 6.128, "b": 10.544, "c": 6.986, "beta": 92.98}, "sites": [["Ag", "4g", 0, 0.1484, 0], ["Cr", "4h", 0, 0.3384, 0.5], ["As", "2c", 0, 0, 0.5], ["S", "4i", 0.3484, 0, 0.6888], ["S", "8j", 0.1605, 0.1715, 0.3155]], "relaxed_in": "r²SCAN", "starting_structure": "a calculated one from the Alexandria database"}, "ground_state": {"method": "r²SCAN", "program": "dft", "energy_above_hull_meV_per_atom": 38, "magnetic_order": "antiferromagnetic"}, "notes_on_the_results": {"notes": ["In the calculated order, spins are parallel out to 6.13 Å, and opposed in all of the Cr–Cr pairs at 6.99 Å and in none at 7.01 Å. The real crystal's pattern can be another.", "Spin–orbit coupling is added to the collinear state by second variation. In r²SCAN the spin moments within atomic spheres are Cr ±2.60, As ±0.04, S1 ±0.12, S2 ±0.09 μB. Without spin–orbit coupling, and on a rough k-mesh, the gap is about 0.7 eV.", "The easiest direction comes out as b. Spins along [1 0 −0.08] cost 0.0127 meV per magnetic atom more, and along [0.16 0 1], the hardest, 0.1217. The barrier between the first two is K = 0.0181 MJ/m³, to within about 0.0002 from the k-points and their smearing. K is less than semilocal functionals usually miss by in an insulator, so which direction is easier isn't settled.", "In meV per magnetic atom, the energy along [1 0 −0.08] less that along b is made of +0.0102 from spin–orbit coupling in second variation and +0.0026 from the dipolar fields between the atoms (without a sample's shape). Half the change in each element's spin–orbit energy is Ag +0.0048, Cr +0.0092, As −0.0016, S −0.0022. That splits what two elements cause together equally between them, and would add up to the first part if second order were exact.", "Orbital moments are means over a site's atoms, projected on orthogonalised (Löwdin) atomic orbitals, in second variation, and positive where parallel to the atom's spin.", "The dipolar part is summed over the spin density of the run without spin–orbit coupling. It leaves out each atom's field on itself, taking an atom to be all the points that lie nearest to it. With touching spheres as the atoms, it would be +0.0025 meV per magnetic atom, in place of +0.0026.", "In its projected form, r²SCAN sees the spin density only along the direction that is being tested, so a tilt of the spins away from that direction has no exchange field.", "The finest k-mesh has 360 points, with a smearing of 0.05 eV. The directions are compared by their free energies at that smearing. The PAW data and the cutoff, of 528 eV, are the defaults of the DFT code.", "The remaining notes are on the crystal's structure and ground state.", "Without a U, the gap in r²SCAN of a compound with moments on an open d shell can be several times too narrow."]}, "run_times": {"this_property": ["r²SCAN single point (22 atoms, 45 k-points, spin-polarised): 59 s on 8 vCPUs (Intel Xeon).", "NumPy and SciPy, dipolar sum over the spin density: 26 s on 8 vCPUs (Intel Xeon).", "r²SCAN single point with force-theorem magnetic anisotropy, continued from the converged state (22 atoms, 45 k-points, 360-point k-mesh for the non-self-consistent bands, spin-polarised): 8.3 min on 8 vCPUs (Intel Xeon).", "Together these used 77 vCPU-minutes."]}}